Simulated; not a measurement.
{"film": "amorphous In–Ga oxide (In:Ga = 1:2)", "defect": "one added H", "series": "Added H atoms in amorphous In–Ga oxide (In:Ga = 1:2), from site to site", "method": "Plane-wave PAW DFT in our DFT code, at the one k-point (¼, ¼, ¼) and at the film's own fixed lattice. r²SCAN found the structures, with the middle of a smooth cutoff at 330 eV in the searches and then at 540 eV. HSE06, DD-PBE0 and HISS are single points at those structures, at 510 eV. DD-PBE0 has 1/ε∞ = 0.284 of exact exchange, by the film's calculated ε∞, and HISS is a double range-separated hybrid. An even number of electrons was relaxed without spin, and then tested for a lower magnetic state in r²SCAN, but in the hybrids only at saddles with a narrow gap. \"HSE06, relaxed\" is no single point, but has each structure converged again in HSE06. At each charge DFT relaxed starting structures about the site, and for a full shell that stayed there a learned potential proposed more. The lowest form at the site was taken, which needn't be the lowest in the cell. Where hops were searched, it then settled, step by step, into any lower minimum that it reaches with its electrons kept, either over less than 0.2 eV or, if that minimum is no hop away, by a way no higher than its lowest hop. Values are for the settled form unless they say otherwise. H was searched throughout one sphere, of radius 3.5 Å about an O, so its forms lie at different places. At +1 it's a hydroxyl. At −1 it was searched as H⁻ on metal, and separately as a hydroxyl beside two electrons that metals trap within 4.2 Å of the H, and a level takes the lower of those in each method unless it says otherwise. That second search mostly began by drawing two metals together as the O between them made way. It had no learned potential, hops or settling, so how fast its form arises is unknown, and charge 0 wasn't started from it. A formation energy has the Fermi level at the conduction edge, counts O from ½O₂ and H from ½H₂ at rest, and has Kumagai and Oba's correction for a charge's images. A level (q/q′) is the Fermi level at which those charges tie. Levels are counted from the same method's conduction edge in the perfect cell, with its atoms at rest, so a negative one is in the gap and a positive one in the band. That edge is at Γ, from a 2×2×2 mesh. Electrons that spread over more than a quarter of the atoms are the band's, and give no value. Atoms' shares and charges, lengths and harmonic wavenumbers are r²SCAN's. A free energy adds the ideal gas and three modes for each atom that comes or goes, and no other change in the film's vibrations or edges. To see whether the glass itself had relaxed, each full shell's form was undone, with any missing O put back in the best of up to 25 holes. A form one hop away wasn't, and may include such a gain. It's the end of one of the lowest few hops, and others may end lower. In, Ga and Zn count as bonded to O within 2.65, 2.35 and 2.5 Å, and to H within 2.45, 2.2 and 2.25. A bond to O is broken or made if it passes that by 0.15 Å on both sides. Coordinates are in Å from the O, the vacant site, the H or the middle of two H.", "film's_making": "The film is modelled by 8 cubic, periodic and stoichiometric cells of 180 atoms, with no surface and no hydrogen of their own. A learned potential cooled each from a melt, at 10 K/ps from 1,900 to 700 K, at no pressure. r²SCAN relaxed the cells to zero pressure, though a cube keeps a shear stress of about 1 GPa, and aged them: it put a vacancy (neutral, and +2) or a proton at each O, or a hydride beside each metal atom, relaxed, undid that and relaxed again, and kept any form that was over 0.04 eV lower with no O–O or metal–metal bond. A wider search can still find lower ones. A sputtered or ALD film isn't made so, and its structure may differ.", "known_errors": "At 34 sites r²SCAN's search was repeated with twice the effort and another seed. Of their 60 forms, 49 kept their energy within 0.05 eV. Seven came out lower, by up to 0.4 eV (about 30% of r²SCAN's gap), and four higher, by up to 0.75. Forms in five compositions were relaxed again in cells eight times as large, in r²SCAN at the lower cutoff and with no new search. Some bare vacancies then gave their electrons to the band, and fell by 0.4 to 1.5 eV (30% of r²SCAN's gap or more), so the small cell can hold forms that a film wouldn't. They were all three neutral ones whose filled level lay within 0.3 eV of the conduction edge, three of 13 from there to 0.7, and seven of nine at +1 within 0.6, but none of 13 deeper forms. With electrons kept at the defect, 39 levels moved by 0.05 eV (root mean square; 4% of that gap), and 81 formation energies by 0.06, but 20 others, in which more than five atoms move over 0.5 Å, by 0.18 (15%). At the same structures, 16 r²SCAN levels differed in VASP by 0.04 eV, and 40 formation energies by 0.07 (root mean squares; 3 and 5% of the gap). From each method's conduction edge, 29 levels lay on average 0.57 eV higher in r²SCAN than in the RPA with G₀W₀'s edge, and 0.40 higher in HSE06 (19 and 14% of G₀W₀'s gap). DD-PBE0's and HISS's differed from the RPA's by 2 and 5% of it (root mean squares), though their gaps are 17% wider. Those tests were made before the hydroxyl was searched at −1. With about twice the starts its energy stayed within 0.05 eV at 17 of 24 sites, fell at six, by up to 0.3 eV (about 25% of r²SCAN's gap), and rose at one, by 0.4. A site then also starts from the whole cell's other minima, which lowered about one in eight, by a median of 0.3 eV and up to 1.2. Others may be missed by as much. In cells eight times as large, 20 forms with two electrons trapped beside one H were relaxed again too. Five of the nine whose filled level lay over r²SCAN's conduction edge or within 0.3 eV of it gave them to the band, but none of 11 deeper ones. With their electrons kept, their levels moved by 0.05 eV (root mean square; 3% of r²SCAN's gap). With the hydroxyl, 13 r²SCAN levels differed in VASP by 0.02 eV (2% of the gap), and 11 lay on average 0.57 eV over the RPA's, HSE06's 0.36 over, DD-PBE0's 0.04 under and HISS's 0.06 over (19, 12, 1 and 2% of G₀W₀'s gap). The correction for images puts its whole charge at the H, which by a model of two point charges lowers its level by about 0.02 eV.", "lab_check": "We found no measured thermodynamic level or formation energy of this defect in an amorphous film, so those and their trends with composition are unchecked. r²SCAN and HSE06 make H a shallow donor in crystalline ZnO, In₂O₃ and β-Ga₂O₃, as H or muonium is observed to be, while DD-PBE0 and HISS put its (+1/−1) level 0.3 eV under β-Ga₂O₃'s conduction edge. In dense amorphous InGaZnO₄ each method makes the lowest H⁺ stabler than the lowest H⁻ up to the conduction edge, in all eight cells, and in HSE06 no neutral atom was stable at any of 58 sites, as measured carriers and muons imply. A hydroxyl beside two trapped electrons, which was searched after that check, is stabler than the cell's lowest H⁺ at the edge in one of them in DD-PBE0 and HISS, and in none in r²SCAN or HSE06. With no bar set, H⁻'s filled level there (at the 50 or so sites where it stood out from the valence band) was on average 27% shallower in HSE06 than a measured state that grows with H but may be OH's, and 3 to 6% deeper in HISS and DD-PBE0. Five of hydrogen's harmonic wavenumbers in crystalline ZnO and In₂O₃ were 5.3% from measured ones in r²SCAN (root mean square, with the stretches' anharmonicity taken out), which just misses our bar of 5%. HSE06's gap of amorphous InGaZnO₄ is 21% under measured ones, and DD-PBE0's and HISS's are 8 to 9% over.", "cell": {"atoms": "In24 Ga48 O108", "side_Å": 13.02, "film's_density_g/cm³": 5.82}, "site": "cell 1, site 165, an O that was chosen at random, apart from its cell's others", "cell's_gap_eV": {"r²SCAN": 1.71, "HSE06": 2.76, "DD-PBE0": 3.79, "HISS": 3.72, "HSE06, relaxed": 2.85}, "calculated_static_permittivity_in_the_correction": 12.8, "charges": [{"charge": "+1", "starting_structures": "57, of which 15 went to another place or bonding", "hydrogen_is": "a hydroxyl", "hydrogen": [{"nearest_O_Å": 0.995, "next_O_Å": 1.59, "between_those_O_Å": 2.58, "nearest_O's_metals": "Ga at 1.89 Å (5 O), In at 2.22 Å (6 O)", "Bader_charge_e": 0.62}], "from_the_chosen_site_Å": 3.21, "film's_change": {"furthest_move": "Ga by 0.94 Å", "move_over_0.5_Å": "1 Ga and 3 O", "bonds_broken": "5 Ga–O", "bonds_made": "1 In–O and 3 Ga–O"}, "atoms_within_3.5_Å_xyz": "H 0.00 0.00 0.00; O -0.40 -0.90 -0.11; O 0.75 1.40 0.10; Ga 0.45 -2.11 1.07; Ga 1.66 0.86 1.61; O 0.87 -0.65 2.37; In -2.59 -0.50 -0.06; O -2.30 1.56 0.37; In 1.60 1.57 -1.91; In -0.77 2.97 0.09; O -1.97 -1.03 -2.23; Ga -0.30 -1.07 -2.95; O 2.21 -2.30 0.25; O -2.38 -0.45 2.13; O 2.95 -0.02 -1.57; O 1.01 -2.24 -2.43; O 0.46 0.55 -3.38; Ga 2.57 -1.79 -1.54", "H's_wavenumbers_cm⁻¹": [3076, 1242, 948], "formation_energy_eV": {"r²SCAN": -0.69, "HSE06": -0.59, "DD-PBE0": -0.2, "HISS": -0.44, "HSE06, relaxed": -0.56}, "of_which_the_images'_correction_in_r²SCAN_eV": 0.09}, {"charge": "0", "searched_without": "any start from the hydroxyl beside trapped electrons, which with one electron may be a form too, and the lowest", "starting_structures": "2, of which 1 trapped their charge elsewhere in the film and 1 gave electrons to the conduction band", "no_form": "r²SCAN found none here, and the hybrids weren't tried."}, {"charge": "−1", "searched_as": "H⁻ on metal", "starting_structures": "45, of which 9 went to another place or bonding and 11 gave electrons to the conduction band", "hydrogen_is": "H on metal", "hydrogen": [{"nearest_O_Å": 2.355, "its_metals": "Ga at 1.55 Å (4 O)", "Bader_charge_e": -0.42}], "from_the_chosen_site_Å": 3.06, "film's_change": {"furthest_move": "O by 1.53 Å", "move_over_0.5_Å": "3 O and 1 Ga", "bonds_broken": "1 In–O and 3 Ga–O", "bonds_made": "2 In–O and 1 Ga–O"}, "atoms_within_3.5_Å_xyz": "H 0.00 0.00 0.00; Ga -0.45 -0.79 -1.25; Ga 1.09 -0.09 1.92; O 2.04 0.95 0.70; O -0.23 -1.34 2.28; O -2.40 -1.19 -0.60; O 1.16 -0.91 -2.38; O -1.37 0.61 -2.38; Ga 2.06 1.66 -0.99; O -0.95 2.82 -0.08; O 0.22 1.47 2.63; O -0.49 -2.65 -1.45; Ga -2.14 1.96 1.02; O -2.30 0.61 2.24; O 2.19 -2.00 1.62; O 1.03 2.27 -2.40", "H's_wavenumbers_cm⁻¹": [1991, 698, 596], "highest_filled_Kohn–Sham_level_with_over_8%_on_H,_where_near_or_over_the_valence_edge_eV": {"r²SCAN": -1.63, "HSE06": -2.55, "DD-PBE0": -3.56, "HISS": -3.45, "HSE06, relaxed": -2.57}, "formation_energy_eV": {"r²SCAN": 1.66, "HSE06": 1.51, "DD-PBE0": 1.04, "HISS": 1.01, "HSE06, relaxed": 1.47}, "of_which_the_images'_correction_in_r²SCAN_eV": 0.12, "to_add_for_a_free_energy_eV": {"for its H, against 0.05 bar of H₂": {"100 °C": 0.32}}}, {"charge": "−1", "searched_as": "a hydroxyl beside two trapped electrons", "starting_structures": "96, of which 40 gave electrons to the conduction band, 17 went to another place or bonding and 2 trapped their charge elsewhere in the film", "hydrogen_is": "a hydroxyl", "hydrogen": [{"nearest_O_Å": 0.979, "next_O_Å": 1.76, "between_those_O_Å": 2.72, "nearest_O's_metals": "In at 2.10 Å (5 O), In at 2.15 Å (6 O)", "Bader_charge_e": 0.61}], "trapped_electrons": {"of_the_highest_filled_level": "In with 5 O has 30% (and gains 0.84 e), In with 5 O has 13% (and gains 0.33 e)", "closest_of_those_metals": "In–In at 3.11 Å, against 3.90 in the perfect film"}, "from_the_chosen_site_Å": 3.47, "film's_change": {"furthest_move": "O by 2.44 Å", "move_over_0.5_Å": "4 O, 2 Ga and 1 In", "bonds_broken": "2 In–O and 3 Ga–O", "bonds_made": "1 In–O and 2 Ga–O"}, "atoms_within_3.5_Å_xyz": "H 0.00 0.00 0.00; O 0.04 -0.95 0.23; O -0.41 1.65 -0.43; Ga -2.05 1.00 -1.06; In 2.07 -1.38 0.57; Ga -0.27 2.27 1.36; In -1.76 -1.74 1.11; O -2.78 -0.14 0.17; O 0.26 0.89 2.64; O -0.56 -0.24 -3.17; O 2.22 -2.09 -1.70", "H's_wavenumbers_cm⁻¹": [3405, 1137, 720], "trapped_electrons'_Kohn–Sham_level_eV": {"r²SCAN": -0.64, "HSE06": -1.23, "DD-PBE0": -2.13, "HISS": -1.75, "HSE06, relaxed": -1.3}, "formation_energy_eV": {"r²SCAN": 0.1, "HSE06": -0.22, "DD-PBE0": -0.68, "HISS": -0.6, "HSE06, relaxed": -0.26}, "of_which_the_images'_correction_in_r²SCAN_eV": 0.09, "relaxed_at_+1,_in_r²SCAN_at_the_lower_cutoff": {"over_the_form_given_at_+1_eV": 0.93, "film's_furthest_atom_from_its_first_place_Å": 2.39}}], "level_(+1/−1)_from_the_conduction_edge_eV": {"r²SCAN": 0.4, "HSE06": 0.19, "DD-PBE0": -0.24, "HISS": -0.08, "HSE06, relaxed": 0.15}, "that_level_with_each_form_at_−1_eV": {"searched as H⁻ on metal": {"r²SCAN": 1.18, "HSE06": 1.05, "DD-PBE0": 0.62, "HISS": 0.73, "HSE06, relaxed": 1.02}, "searched as a hydroxyl beside two trapped electrons": {"r²SCAN": 0.4, "HSE06": 0.19, "DD-PBE0": -0.24, "HISS": -0.08, "HSE06, relaxed": 0.15}}, "stable_charge_at_the_conduction_edge,_before_any_hop": {"r²SCAN": "+1", "HSE06": "+1", "DD-PBE0": "−1", "HISS": "−1", "HSE06, relaxed": "+1"}, "those_methods_agree_on_it": false, "notes": ["In the first form at −1, the film doesn't go back once the defect is undone, but in r²SCAN stays 0.12 eV over where it began.", "In the second form at −1, the film doesn't go back once the defect is undone, but in r²SCAN stays 1.30 eV over where it began."], "note_on_the_runs": "A run of rough relaxations has up to four, with the time of all and the steps of the longest.", "run_times": ["rough r²SCAN relaxations of a search, in our DFT code, 19 runs (181 atoms): 123 to 506 s each on 8 vCPUs (AMD EPYC).", "relaxations with a learned potential, and not DFT, 2 runs (181 atoms): 4 to 7 s each on one shared H100.", "rough r²SCAN relaxations of a search, in our DFT code, 40 runs (180 to 181 atoms): 121 to 3,025 s each on 4 vCPUs (AMD EPYC, Intel Xeon).", "r²SCAN relaxation and single point, in our DFT code, 6 runs (180 to 181 atoms): 173 to 869 s each on 8 vCPUs (AMD EPYC, Intel Xeon).", "single points in HSE06, DD-PBE0, HISS, with the search for lower states, in our DFT code, 2 runs (181 atoms): 923 to 2,806 s each on 16 vCPUs (AMD EPYC, Intel Xeon).", "HSE06 relaxation and single point, in our DFT code, 2 runs (181 atoms): 439 to 476 s each on 16 vCPUs (AMD EPYC).", "r²SCAN force constants by finite differences, in our DFT code, 3 runs (181 atoms): 187 to 1,109 s each on 8 vCPUs (AMD EPYC, Intel Xeon).", "the molecule H₂ in each method, in our DFT code (2 atoms): 43 s on one H200.", "single points in HSE06, DD-PBE0, HISS, with the search for lower states, in our DFT code (181 atoms): 75 s on one H100.", "HSE06 relaxation and single point, in our DFT code (181 atoms): 38 s on one H100.", "rough r²SCAN relaxations of a search, in our DFT code (180 atoms): 9 s on one H200.", "r²SCAN relaxation and single point, in our DFT code (180 atoms): 16 s on one H200.", "single points in HSE06, DD-PBE0, HISS, with the search for lower states, in our DFT code (180 atoms): 53 s on one H200.", "HSE06 relaxation and single point, in our DFT code (180 atoms): 28 s on one H200.", "single points in r²SCAN, HSE06, DD-PBE0, HISS, with the search for lower states, in our DFT code (180 atoms): 131 s on one H200.", "single points in HSE06, with the search for lower states, in our DFT code (180 atoms): 37 s on one H200."]}